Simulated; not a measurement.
{"formula": "Au4Zn3In", "space_group": "Pmma", "property": "relaxed structure and formation energy", "method": {"name": "r²SCAN", "program": "dft", "known_error": "On alloys and other crystals with few anions or none in our tests, it missed measured formation enthalpies by 0.05 eV per atom and volumes by 1.5% on average. Its competing phases and elements may have used any of our builds. Put on one zero, their energies agreed within 0.13 meV per atom in nine of ten, but about one magnetic run in fifty ended in another state."}, "notes": ["The values with spin–orbit coupling rest on a further run, with no atom moved. All the others leave it out.", "The hull is built from a list of measured and predicted phases of these elements, in the same method. Most of those were relaxed by a learned potential and then loosely by DFT, which in a few left the potential's cell as it was.", "In our tests the cohesive energies of 22 transition metals missed by 0.4 eV per atom on average, and a compound carries its elements' errors in proportion.", "The states at the Fermi level are averaged over about 0.1 eV.", "A label such as Au1 counts that element's sites, in the structure's order.", "The formation energy is relative to fcc Au, hcp Zn and tetragonal In.", "Our list of phases has no other structure of this formula, so none was compared."], "structure": {"cell": {"a": 8.975, "b": 6.557, "c": 4.55}, "sites": [["Au", "4g", 0, 0.2326, 0], ["Au", "4k", 0.25, 0.2312, 0.4331], ["Zn", "2c", 0, 0, 0.5], ["Zn", "2e", 0.25, 0, 0.9286], ["Zn", "2f", 0.25, 0.5, 0.9555], ["In", "2d", 0, 0.5, 0.5]], "relaxed_in": "r²SCAN", "before_relaxation": {"source": "a calculated one from the Alexandria database", "space_group": "Pmma", "cell": {"a": 9.007, "b": 6.827, "c": 4.509}, "sites": [["Au", "4g", 0, 0.2325, 0], ["Au", "4k", 0.25, 0.2324, 0.4801], ["Zn", "2c", 0, 0, 0.5], ["Zn", "2e", 0.25, 0, 0.9791], ["Zn", "2f", 0.25, 0.5, 0.9859], ["In", "2d", 0, 0.5, 0.5]]}}, "values": {"formation_energy_eV_per_atom": -0.177, "energy_above_hull_meV_per_atom": 67, "cohesive_energy_eV_per_atom": 2.74, "band_gap_eV": 0.0, "states_at_fermi_level_per_eV_per_atom": 0.22, "unenhanced_sommerfeld_coefficient_mJ_per_K2_per_mol_of_atoms": 0.52, "density_g_per_cm3": 13.63, "volume_Å3_per_atom": 16.74, "magnetic_order": "none", "formation_energy_with_spin_orbit_eV_per_atom": -0.182, "band_gap_with_spin_orbit_eV": 0.0, "states_at_fermi_level_with_spin_orbit_per_eV_per_atom": 0.22, "dimensions_of_bonding": 3, "is_polar": false, "nearest_neighbours_Å": {"Au–Zn": 2.72, "Au–In": 2.87}, "neighbours": {"Au1": "6 Zn (2 at 2.73, 2 at 2.74 and 2 at 2.85 Å), 2 In at 2.87 Å and 3 Au (2 at 2.99 and 1 at 3.05 Å)", "Au2": "6 Zn at 2.72 to 2.96 Å, 2 In at 2.87 Å and 3 Au (2 at 2.99 and 1 at 3.03 Å)", "Zn1": "8 Au (4 at 2.72 and 4 at 2.74 Å), 2 Zn at 2.97 Å and 2 In at 3.28 Å", "Zn2": "8 Au (2 at 2.72, 4 at 2.73 and 2 at 2.75 Å) and 4 Zn (2 at 2.97 and 2 at 3.28 Å)", "Zn3": "8 Au (2 at 2.80, 4 at 2.85 and 2 at 2.96 Å), 4 In (2 at 3.05 and 2 at 3.34 Å) and 2 Zn at 3.28 Å", "In": "8 Au at 2.87 Å and 6 Zn (2 at 3.05, 2 at 3.28 and 2 at 3.34 Å)"}, "lowest_mixture_of_other_formulas": [{"formula": "AuZn", "space_group": "P2_13", "share_of_atoms": 0.75, "formation_energy_eV_per_atom": -0.232, "structure_is_by_analogy": true}, {"formula": "AuIn", "space_group": "Cmcm", "share_of_atoms": 0.25, "formation_energy_eV_per_atom": -0.28, "structure_is_from": "our own calculations"}], "energy_above_that_mixture_meV_per_atom": 67}, "notes_on_the_results": {"notes": ["DFT reaches this structure both by itself and after a learned potential has taken the relaxation's first steps. No distortion of lower symmetry was looked for, except any that an order of spins or orbitals brings, so the crystal may be unstable against one.", "The AuZn in the mixture lies 10 meV per atom below a measured form, which is in space group Pm-3m (COD 1510322).", "No lower state came from starting with parallel spins."]}, "run_times": {"relaxation_and_ground_state": ["The learned potential PET-MAD, first guess at the structure, which DFT may not use (16 atoms): 20 s on 4 vCPUs (Intel Xeon).", "r²SCAN single point, 3 runs (16 atoms): from 13 s (120 k-points, light settings) to 22 s (36 k-points, spin-polarised) on 4 vCPUs (Intel Xeon), summing to 55 s.", "r²SCAN single point, 3 runs (16 atoms): from 10 s (120 k-points, spin-polarised, light settings) to 20 s (320 k-points) on 16 vCPUs (Intel Xeon), summing to 48 s.", "r²SCAN relaxation, 4 runs (16 atoms): from 9 s (48 k-points, 4 steps) to 59 s (144 k-points, 11 steps) on 16 vCPUs (Intel Xeon), summing to 2.0 min.", "r²SCAN single point with band energies (16 atoms, 180 k-points, bands at 174 k-points): 30 s on 16 vCPUs (Intel Xeon).", "r²SCAN single point with density of states (16 atoms, 108 k-points, 864-point k-mesh for the density of states): 12 s on 16 vCPUs (AMD EPYC).", "r²SCAN+SOC single point with density of states (16 atoms, 108 k-points, 864-point k-mesh for the density of states): 2.1 min on 16 vCPUs (Intel Xeon).", "Together these used 94 vCPU-minutes."]}}